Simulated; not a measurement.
{"formula": "Tl4PoSe4", "space_group": "C2/m", "property": "refractive index and optical absorption", "method": {"name": "r²SCAN+rVV10 by independent particles, moved to HSE06's gap, without excitons, local fields, phonons or spin–orbit coupling", "program": "dft", "known_error": "In our test on PbTe, whose gap spin–orbit coupling nearly closes, this method falsely made it a solar cell of 28% efficiency."}, "notes": ["If p, d or f levels of Tl and Po form a band edge, spin–orbit coupling mixes them, which can brighten a weak or forbidden transition, though not one that parity forbids, and can shrink the spread between polarisations.", "Coordinates of k are in the reciprocal axes of the conventional cell.", "The remaining notes are on the crystal's structure and ground state.", "Nearly all the compounds of Po from which the hull is built are copies of like elements' compounds, so a missing competing phase is likelier than usual.", "Without spin–orbit coupling, the gap in r²SCAN+rVV10 of a compound of Pb, Bi or Po can be far wider than the real one, as it is in PbTe and Bi₂Te₃.", "With spin–orbit coupling a gap in r²SCAN+rVV10 is usually too narrow, so it needn't be nearer the real one than the gap without."], "caution": "Some of these results are doubtful; see the notes after them.", "structure": {"cell": {"a": 13.815, "b": 4.216, "c": 10.718, "beta": 121.21}, "sites": [["Tl", "4i", 0.178, 0, 0.7488], ["Tl", "4i", 0.4212, 0, 0.6022], ["Po", "2a", 0, 0, 0], ["Se", "4i", 0.1788, 0, 0.2989], ["Se", "4i", 0.3845, 0, 0.0571]], "relaxed_in": "r²SCAN+rVV10", "starting_structure": "a guess, made by putting other elements into another crystal's structure, with its cell estimated from like compounds, by learned potentials and a fit to DFT's volumes"}, "values": {"refractive_index_at_long_wavelengths": 4.0, "electronic_permittivity": 16.0, "refractive_index_at_589_nm": 5.7, "refractive_index_at_589_nm_by_polarisation": {"at 16° from a": 5.38, "along b": 5.78, "at 47° from c": 5.95}, "birefringence_at_long_wavelengths": 0.079, "birefringence_at_589_nm": 0.575, "abbe_number": null, "onset_of_direct_absorption_at_1_per_μm_eV": 1.23, "onset_above_band_gap_eV": 0.88, "onset_of_direct_absorption_at_10_per_μm_eV": 1.64, "direct_absorption_at_589_nm_per_μm": 30, "efficiency_of_an_ideal_solar_cell_0.5_μm_thick_by_direct_absorption_percent": 4.3}, "ground_state": {"method": "r²SCAN+rVV10", "program": "dft", "energy_above_hull_meV_per_atom": 0, "magnetic_order": "none"}, "notes_on_the_results": {"notes": ["Spin–orbit coupling takes much of HSE06's gap, so this spectrum, which lacks it, may be far from the real one.", "Every transition is moved up by 0.21 eV, which makes the least direct gap 0.87 eV, as in HSE06. The band gap in HSE06 is 0.35 eV, and without phonons nothing is absorbed between the two.", "The transition across r²SCAN+rVV10's least direct gap, at a point near k = (1.06, 0, −0.2), is weak: its Kane energy 2|p|²/m is 0.45 eV, as a mean over polarisations. The first transition at that point whose mean Kane energy is 1 eV or more lies 0.58 eV higher.", "Direct absorption that is under 1 per μm, but can still matter in a thick piece, begins at the least direct gap of 0.87 eV.", "Some polarisation reaches 1 per μm at 0.91 eV, and at 1.33 eV all of them do, a spread of 0.43 eV. The first polarisation lies at 26° from c and the last along b, 90° apart.", "Up to 8 eV, the mean ε₂, smoothed by 0.1 eV, has a peak of 29 at 2.9 eV.", "Light of 589 nm lies above the direct gap, so the index there is the real part of a complex one, which we haven't tested and which can change fast with the wavelength. The mean index doesn't rise from 656 nm to 486, where it is 5.29 and 4.87, so it has no Abbe number.", "Sunlight (AM1.5G) offers 67.8 mA/cm² above the band gap of 0.35 eV, of which a film 500 nm thick on a mirror, with no reflection at its front, absorbs 44.3 by direct transitions. With only the radiative loss of a perfect absorber with that gap, a film's efficiency would be 4.3%. With so indirect a gap a real film also absorbs with a phonon's help, as silicon does, and could be far more efficient.", "Spin–orbit coupling, which is left out, leaves little or no band gap, and may move the onsets too. A solar cell's efficiency could be far from this one.", "The onsets share the error of HSE06's gap. In our tests on 27 semiconductors to which it gave under 1 eV, HSE06 missed the measured gap by 0.2 eV on average.", "The remaining notes are on the crystal's structure and ground state.", "Spin–orbit coupling takes the ground state's density of states at the Fermi level from 0.00 to 0.04 per eV per atom."]}, "run_times": {"this_property": ["HSE06 single point with band energies, 3 runs (9 atoms, 81 k-points): from 71 s (bands at 10 k-points) to 2.0 min (bands at 7 k-points) on 16 vCPUs (Intel Xeon), summing to 4.5 min.", "r²SCAN+rVV10 single point with independent-particle optics, 2 runs (9 atoms, 120 k-points): 67 s (1 k-point for the optics, 15 empty bands) and 21 min (48 empty bands, k·p interpolation between the k-points) on 4 vCPUs (Intel Xeon).", "Together these used 2.7 vCPU-hours."]}}